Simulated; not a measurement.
{"formula": "GdYZr2Sb2", "space_group": "I4mm", "property": "Bader charges", "method": {"name": "r²SCAN+rVV10, with Bader's analysis of the density", "program": "our DFT code", "known_error": "In our tests on over 100 crystals, our DFT code's and VASP's mean charges of an element differed by 0.01 e in the median, and by about 0.3 e at most, in perchlorates, where our DFT code's match a calculation with all the electrons."}, "notes": ["Sites are numbered by element in the order of the structure's list, and are given only where an element's atoms differ by 0.05 e or more.", "A Bader charge is not an oxidation state: in a salt it's usually smaller, and in an alloy it also counts how the atoms share the space.", "Our own script averages the atoms' charges, and gives any maximum of the density on a bond between two like atoms of a non-metal or metalloid to those atoms.", "Electrons between the atoms, as in an electride, count as an atom's unless the density has a maximum there.", "The values leave out spin–orbit coupling."], "caution": "The crystal's structure or ground state is in some doubt; see the notes after the results.", "values": {"mean_charges_e": {"Gd": 1.29, "Y": 1.5, "Zr": 0.58, "Sb": -1.97}, "charges_of_unlike_sites_e": {"Sb1": -1.93, "Sb2": -2.01}, "mean_basin_volumes_Å3": {"Gd": 20.7, "Y": 18.1, "Zr": 20.3, "Sb": 36.4}}, "structure": {"cell": {"a": 4.263, "c": 16.744}, "sites": [["Gd", "2a", 0, 0, 0], ["Y", "2a", 0, 0, 0.3558], ["Zr", "4b", 0, 0.5, 0.1785], ["Sb", "2a", 0, 0, 0.5478], ["Sb", "2a", 0, 0, 0.8091]], "relaxed_in": "r²SCAN+rVV10", "starting_structure": "a calculated one from the Open Quantum Materials Database"}, "ground_state": {"method": "r²SCAN+rVV10", "program": "our DFT code", "energy_above_hull_meV_per_atom": 8, "magnetic_order": "antiferromagnetic", "kind_of_order_is_decided_in_this_method": false}, "notes_on_the_results": {"notes": ["The remaining notes are on the crystal's structure and ground state.", "The magnetic order is undecided, since the lowest states are too close to rank with confidence.", "r²SCAN+rVV10 can choose the wrong magnetic order in a metal."]}, "run_times": {"this_property": ["Our DFT code, r²SCAN+rVV10 single point with Bader charges (12 atoms, 288 k-points, spin-polarised): 24 s on 16 vCPUs (AMD EPYC)."]}}